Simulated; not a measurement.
{"subject": "Diffusion of one O adatom on bare RuO₂(110)", "series": ["Adatoms on bare RuO₂(110), in which the adatom changes", "O adatoms on bare faces of compounds and semiconductors, in which the substrate changes"], "substrate": "The cell has Ru₃₆O₇₂ and one adatom, in 11.25 × 11.25 Å at 112°, and is 24.3 Å high. The slab was cut from the bulk crystal, with 3 trilayers. The lowest is held at the bulk's places. Its lattice constants are r²SCAN+rVV10's. This slab's lowest state is magnetic in r²SCAN+rVV10, and more weakly so in RPBE, which wasn't checked against a measurement. In rev-vdW-DF2 the slab's moments of over 0.3 μB are all parallel. The clean slab was relaxed in each semilocal method, also from one random shake, which found nothing lower by over 0.02 eV.", "method": {"rev-vdW-DF2": "Plane-wave PAW in the DFT code, with a cutoff of 510 eV (the middle of a smooth one), 3 × 3 k-points centred on Γ, Gaussian smearing of 0.15 eV extrapolated to zero, and a dipole correction. Spin is collinear, with a free moment. Each site and saddle is converged to 0.03 eV/Å on DFT's own forces, and each saddle's DFT curvature along its path is negative or nearly zero, unless a doubt says otherwise. Forces had an SCF tolerance of 1e-6 eV an atom, which is looser than the default. Each energy had the default, and the program's search for lower electronic states. In a magnetic slab that search keeps the order of the slab's moments.", "r²SCAN+rVV10": "Converged in the same way in the same cell, with a cutoff of 570 eV. Its points began at rev-vdW-DF2's, and it had no search of its own for other sites or paths.", "RPBE": "Converged in the same way in the same cell, with a cutoff of 510 eV. Its points began at rev-vdW-DF2's, and it had no search of its own for other sites or paths.", "search": "The learned potential PET-MAD-S v1.6.0, corrected to this case's 80 rev-vdW-DF2 points, proposed the structures. From 11 unlike places it found 7 sites and traced 6 paths between sites. Exchange with the surface's atoms isn't covered. Every energy here is DFT's, but which sites a saddle joins, and the stability of each point in other directions, rest on that corrected potential.", "left_out": "The energies have no zero-point or thermal part, and no spin–orbit coupling. The cell is neutral, and the surface has no defects but those named."}, "known_errors": ["Against 87 measured barriers on flat faces, mostly of metals, r²SCAN+rVV10's median error is 26% (0.08 eV), more often too high than too low, which misses our mark of 20%. Between cases that share an adatom or a substrate and differ by over 0.1 eV, it has the right order in 169 of 186 pairs, with a mean error of 47% of the mean difference. The measurements have errors too, and those of different laboratories sometimes differ severalfold. Only 9 of them aren't on metals (Ge(001), Si(001), TiO2(110), graphene), and there the median error is 31% (0.09 eV), or 26% in PBEsol.", "Against 26 measured adsorption energies of metal atoms, nearly all on metals, r²SCAN+rVV10's median error is 26% (0.53 eV; always guessing the measured median gives 15%), and it binds too strongly in 21. That misses our mark of 10%.", "A harder search from other starts, begun on another potential, was made for 19 random cases of this sort (4 slower ones, on the less symmetric faces above all, had not ended, and may do worse). It changed 1 of 18 barriers by over 0.03 eV (+0.12 eV), and 3 more had a value in only one of the searches. Rearranged structures are only met by chance, and it met one over 0.1 eV below the usual search's lowest in 4 of those cases. In one its lowest site was 0.1 eV (3%) lower.", "Thicker or wider slabs of this sort weren't tried with an adatom."], "meanings": "An adsorption energy is from the clean slab and the free atom, and is negative where the atom binds. A barrier for hopping is the highest saddle on the lowest route that was found from the adatom's lowest site to a copy of it, less that site's energy. A structure counts as rearranged, and not as a site, if an atom of the slab has left its place, or if the adatom lies over 2 Å below where it would touch the slab from above (by covalent radii).", "energies_eV": {"barrier for hopping, in the easiest direction": {"rev-vdW-DF2": 1.146, "r²SCAN+rVV10": 1.447, "RPBE": 1.338}, "adsorption energy": {"rev-vdW-DF2": -4.273, "r²SCAN+rVV10": -3.967, "RPBE": -3.776}}, "not_found": ["rev-vdW-DF2 has no barrier for hopping in any other direction, as it didn't converge on a saddle at the top of the path."], "agreement_between_methods": ["The barrier for hopping spans 0.301 eV among these 3 methods, or 23% of their mean size.", "The adsorption energy spans 0.497 eV among these 3 methods, or 12% of their mean size.", "They agree on the sign of each energy that more than one of them gives."], "rates_per_second": {"about": "At 25, 100, 250 and 400 °C, for crossing one copy of that saddle from the site that its barrier counts from, by transition-state theory with no tunnelling or recrossing. Every method takes rev-vdW-DF2's prefactors, which treat the adatom alone, on a held slab, as a quantum harmonic oscillator. The prefactors haven't been checked against measurements, and an error of 0.1 eV in a barrier changes a rate 49-fold at 25 °C and 5.6-fold at 400 °C.", "hopping, in the easiest direction": {"prefactor": "6.8e12, 6.3e12, 5.8e12, 5.6e12 (from vibrations of 5.2, 6.7 and 24.3 THz at the site, and 9.2 and 17.3 THz across the saddle)", "rev-vdW-DF2": "2.9e-7, 2.1e-3, 5.3e1, 1.5e4", "r²SCAN+rVV10": "2.4e-12, 1.8e-7, 6.7e-2, 8.2e1", "RPBE": "1.6e-10, 5.3e-6, 7.5e-1, 5.4e2", "fastest_over_slowest": "1.2e5, 1.2e4, 7.9e2, 1.8e2"}}, "routes_in_rev-vdW-DF2": {"barrier for hopping, in the easiest direction": "The route runs along the [001] rows. On the corrected potential the route has 2 moves, of 1.6 and 1.6 Å, and advances by (-2.6, 1.8) Å."}, "sites_and_saddles_in_rev-vdW-DF2": {"lowest site": {"nearest_neighbours_A": "1 Ru at 1.71", "height_over_the_clean_slab's_outermost_atom_A": 0.69, "most_displaced_atom_of_the_slab": "Ru, by 0.31 Å", "adatom's_Bader_charge_e": -0.55, "adatom's_Hirshfeld_moment_muB_along_the_top_layer's": 0.05, "change_in_the_work_function_eV": 0.36, "atoms_around_the_adatom_A": "O 0.00 0.00 0.00; Ru 0.00 0.00 -1.71; O 1.97 0.12 -1.91; O -0.62 1.88 -1.91; O -1.98 -0.12 -1.91; O 0.61 -1.88 -1.91; O 1.77 2.62 -0.72; O -1.78 -2.62 -0.72; Ru 2.56 -1.74 -2.05; Ru -2.57 1.74 -2.05; O 0.00 0.00 -3.81; Ru 3.06 1.75 -1.81; Ru 0.49 3.49 -1.81; Ru -3.06 -1.75 -1.81; Ru -0.49 -3.49 -1.81"}, "saddle of the hop in the easiest direction": {"energy_over_the_lowest_site_eV": 1.146, "nearest_neighbours_A": "1 Ru at 1.86, 1 Ru at 2.17", "height_over_the_clean_slab's_outermost_atom_A": 0.29, "most_displaced_atom_of_the_slab": "O, by 0.51 Å", "adatom's_Bader_charge_e": -0.69, "adatom's_Hirshfeld_moment_muB_along_the_top_layer's": 0.02, "change_in_the_work_function_eV": 0.41, "adatom's_rough_share_of_the_motion_along_the_path": 0.76, "atoms_around_the_adatom_A": "O 0.00 0.00 0.00; Ru -0.92 0.62 -1.50; Ru 1.26 -0.86 -1.54; O -0.61 -1.28 -1.93; O 0.96 1.04 -1.93; O -1.63 2.53 -1.38; O -2.95 0.57 -1.38; O 0.71 3.38 -0.31; O -2.88 -1.92 -0.31; Ru 2.00 2.57 -1.45; Ru -1.65 -2.81 -1.45; O 3.22 1.66 -0.31; O -0.35 -3.61 -0.31; O 1.98 -2.77 -1.39; O 3.30 -0.81 -1.39; O -1.12 0.76 -3.48; O 1.47 -1.00 -3.49"}, "other site 1": {"energy_over_the_lowest_site_eV": 1.131, "nearest_neighbours_A": "2 Ru at 1.97", "height_over_the_clean_slab's_outermost_atom_A": 0.25, "most_displaced_atom_of_the_slab": "O, by 0.53 Å", "adatom's_Bader_charge_e": -0.7, "adatom's_Hirshfeld_moment_muB_along_the_top_layer's": 0.0, "change_in_the_work_function_eV": 0.41, "atoms_around_the_adatom_A": "O 0.00 0.00 0.00; Ru -1.08 0.73 -1.48; Ru 1.08 -0.73 -1.48; O -0.79 -1.16 -1.92; O 0.79 1.17 -1.91; O -3.12 0.69 -1.34; O 1.80 -2.64 -1.34; O -1.79 2.64 -1.34; O 3.12 -0.68 -1.34; Ru -1.82 -2.69 -1.41; O -0.53 -3.50 -0.28; O -3.05 -1.79 -0.28; Ru 1.83 2.69 -1.41; O 0.54 3.50 -0.28; O 3.06 1.80 -0.28; O 1.30 -0.87 -3.45; O -1.29 0.88 -3.45"}}, "clean_surface": {"work_function_eV": {"rev-vdW-DF2": 5.67, "r²SCAN+rVV10": 5.67, "RPBE": 5.34}, "top_layer's_d_band_centre_from_the_Fermi_level_eV": {"rev-vdW-DF2": {"Ru": -1.2}}, "largest_Hirshfeld_moment_of_an_atom_muB": {"rev-vdW-DF2": 0.47, "r²SCAN+rVV10": 1.47, "RPBE": 0.63}}, "free_atom": {"moment_muB": {"rev-vdW-DF2": 2.0, "r²SCAN+rVV10": 2.0, "RPBE": 2.0}}, "run_times": ["r²SCAN+rVV10 relaxation of a clean slab (108 atoms): 1,003 s on 16 vCPUs (AMD EPYC).", "rev-vdW-DF2 relaxation of a clean slab, 2 runs (108 atoms): 111 to 1,212 s each on 16 vCPUs (AMD EPYC).", "search for sites and paths on the learned potential PET-MAD-S v1.6.0 (109 atoms): 6,533 s on 8 vCPUs (AMD EPYC).", "rev-vdW-DF2 single points that steer the search in the DFT code, 10 runs (109 atoms): 126 to 746 s each on 16 vCPUs (AMD EPYC, Intel Xeon, Intel Xeon Platinum 8488C).", "search for sites and paths on the learned potential PET-MAD-S v1.6.0, corrected to the DFT points so far, 10 runs (109 atoms): 1,698 to 4,570 s each on 8 vCPUs (AMD EPYC).", "rev-vdW-DF2 points that settle a minimum, and its search for lower states, in the DFT code, 2 runs (109 atoms): 1,051 to 1,223 s each on 16 vCPUs (Intel Xeon, Intel Xeon 6975P-C).", "rev-vdW-DF2 points that settle a saddle, and its search for lower states, in the DFT code, 11 runs (109 atoms): 484 to 14,102 s each on 16 vCPUs (AMD EPYC, AMD EPYC 9755, Intel Xeon, Intel Xeon Platinum 8488C).", "rev-vdW-DF2 single point of a clean slab, with the search for lower states, in the DFT code (108 atoms): 572 s on 16 vCPUs (AMD EPYC).", "rev-vdW-DF2 states of a free atom in the DFT code (1 atoms): 38 s on 8 vCPUs (AMD EPYC).", "rev-vdW-DF2 single points for the adatom's vibrations in the DFT code, 2 runs (109 atoms): 871 to 1,767 s each on 16 vCPUs (AMD EPYC 9755, Intel Xeon).", "r²SCAN+rVV10 single point of a clean slab, with the search for lower states, in the DFT code (108 atoms): 760 s on 16 vCPUs (AMD EPYC).", "r²SCAN+rVV10 states of a free atom in the DFT code (1 atoms): 51 s on 8 vCPUs (AMD EPYC).", "r²SCAN+rVV10 points that settle a minimum, and its search for lower states, in the DFT code (109 atoms): 356 s on 32 vCPUs (AMD EPYC).", "r²SCAN+rVV10 points that settle a saddle, and its search for lower states, in the DFT code (109 atoms): 1,601 s on 32 vCPUs (AMD EPYC).", "RPBE relaxation of a clean slab, 2 runs (108 atoms): 69 to 677 s each on 16 vCPUs (AMD EPYC, Intel Xeon).", "RPBE single point of a clean slab, with the search for lower states, in the DFT code (108 atoms): 372 s on 16 vCPUs (AMD EPYC).", "RPBE states of a free atom in the DFT code (1 atoms): 16 s on 8 vCPUs (AMD EPYC).", "RPBE points that settle a minimum, and its search for lower states, in the DFT code (109 atoms): 1,202 s on 16 vCPUs (Intel Xeon).", "RPBE points that settle a saddle, and its search for lower states, in the DFT code (109 atoms): 1,128 s on 16 vCPUs (AMD EPYC)."]}